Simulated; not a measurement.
{"material": "Hf0.5Zr0.5O2 with Pr on 18.8% of the cation sites and compensating vacancies on 4.69% of the O sites, stress-free", "wanted": "its permittivity, stiffness and piezoelectric constants", "series": ["Hf0.5Zr0.5O2 with 6 X on cation sites and 3 anion vacancies, in a cell of 32 formula units, stress-free: the element X changes", "Hf0.5Zr0.5O2 with 2n Pr on cation sites and n anion vacancies, in a cell of 32 formula units, stress-free: the number n changes", "Fluorite oxides with 6 Pr on cation sites and 3 anion vacancies, in a cell of 32 formula units, stress-free: the host changes"], "method": "Plane-wave PAW DFT in our DFT code, at 0 K, in a neutral periodic cell of 32 formula units, Hf13Zr13Pr6O61, with a smooth cutoff centred at 570 eV (510 in HSE06). Structures were searched with the learned potential PET-MAD, and relaxed on the forces of r²SCAN+rVV10. The cations are in one fixed quasi-random arrangement. Vacancies and guest anions are on the lowest sites that a search of each stress-free phase found. The search for the tetragonal phase leans against forms in which Hf and Zr lose their eighth bond, so such a form can lie lower. The cell's edges are relaxed and its angles held, but for the monoclinic one. The 4f shell of Pr is held in the core. Values in r²SCAN, PBEsol, LDA and HSE06 are each relaxed again in that functional, on its own lattice. Gaps are between the last filled and the first empty level on four k-points that include Γ, after a search for lower electronic states. Optical permittivities and Born charges are by perturbation theory, on k-points that our DFT code refines. The ions' harmonic response, the stiffness and the Berry phases are by finite differences on the k-point (¼, ¼, ¼), and in HSE06 on those four points.", "definitions": "Permittivities are relative and at fixed strain, stiffnesses are at fixed field, and piezoelectric constants are the proper ones. All are those of one domain, with no part from moving walls, hopping defects or a change of phase. Axes 1, 2 and 3 are x, y and z, which lie along or near each cell's a, b and c. In the polar phase a is the long axis, and c points along the polarisation as counted from the fluorite structure. The tetragonal phase has a cell like the fluorite's, and its fourfold axis is that of its largest shift, which is usually a. d33f is along c, with the plane across it clamped. A mean is a third of the trace. The effective polar frequency is that at which one vibration with all the Born charges' strength would give the ions' part of the permittivity. The shifts are means along axis 3, for a field or a strain along it, and linearity is tested only there. Coordinations are Hoppe's effective ones.", "known_errors": ["Mean errors of r²SCAN+rVV10 against measurements at room temperature, with marks that were set beforehand: monoclinic and polar fluorites' static permittivity, 17% on 4 values (mark 25%); bulk yttria-stabilised zirconia's static permittivity, 21% on 4 values (mark 20%) and 44% on 1 change with doping, which misses; doped tetragonal and cubic films' static permittivity, 41% on 6 values (mark 25%), which misses; yttria-stabilised zirconia's optical permittivity, 9% on 1 value (mark 10%).", "For HfO2 and its alloys alone, the sizes were off by these amounts: static permittivity −31 to +145% (8 values).", "For ZrO2 and its alloys alone, the sizes were off by these amounts: static permittivity −11 to +27% (6 values); optical permittivity +9% (1 value).", "Laboratories differ by up to about half on these permittivities. Stiffnesses, piezoelectric constants, strained films and uncompensated vacancies weren't checked against measurements.", "Against denser k-meshes, in one or two doped cells, the semilocal permittivities, stiffnesses and e33 moved by 0.2% at most, and the shears' e by under 2%, but the one k-point splits tetragonal HfO2's two equal principal values by up to 6%.", "In 16 polar cells VASP, along our DFT code's patterns of shifts, differed on average by 2.9% in the ions' part of ε33, 3.7% in e33 and 0.6% in C33.", "In 3 doped hafnias, the standard deviation between two or three quasi-random arrangements was 0 to 2% in the monoclinic phase's mean static permittivity, 1 to 5% in the polar one's, 18 to 39% in the tetragonal one's and 7 to 43% in e33.", "In 5 doped zirconias, the standard deviation between two or three quasi-random arrangements was 0 to 1% in the monoclinic phase's mean static permittivity, 1 to 10% in the polar one's, 2 to 7% in the tetragonal one's and 3 to 32% in e33."], "doubts": ["Some of these results are doubtful; see the notes after them."], "phases": {"polar orthorhombic (Pca2₁)": {"mean_static_permittivity": {"r²SCAN+rVV10": 26.7, "r²SCAN": 26.0}, "static_permittivity_11_22_33": {"r²SCAN+rVV10": [23.9, 26.9, 29.3], "r²SCAN": [23.6, 26.5, 27.9]}, "mean_optical_permittivity": {"r²SCAN+rVV10": 4.75, "r²SCAN": 4.72}, "e33_C_per_m2": {"r²SCAN+rVV10": -0.06, "r²SCAN": -0.25}, "e31_C_per_m2": {"r²SCAN+rVV10": 0.53, "r²SCAN": -0.22}, "e32_C_per_m2": {"r²SCAN+rVV10": -0.39, "r²SCAN": -0.64}, "e15_C_per_m2": {"r²SCAN+rVV10": 0.28, "r²SCAN": 0.12}, "e24_C_per_m2": {"r²SCAN+rVV10": 0.71, "r²SCAN": 0.54}, "d33_pm_per_V": {"r²SCAN+rVV10": -0.2, "r²SCAN": -0.1}, "d31_pm_per_V": {"r²SCAN+rVV10": 2.5, "r²SCAN": -0.1}, "d32_pm_per_V": {"r²SCAN+rVV10": -1.7, "r²SCAN": -1.8}, "d15_pm_per_V": {"r²SCAN+rVV10": 4.9, "r²SCAN": 2.2}, "d24_pm_per_V": {"r²SCAN+rVV10": 10.7, "r²SCAN": 7.6}, "d33f_pm_per_V": {"r²SCAN+rVV10": -0.05, "r²SCAN": -0.67}, "C11_C22_C33_GPa": {"r²SCAN+rVV10": [310, 365, 362], "r²SCAN": [310, 360, 357]}, "C23_C13_C12_GPa": {"r²SCAN+rVV10": [124, 104, 119], "r²SCAN": [122, 101, 117]}, "C44_C55_C66_GPa": {"r²SCAN+rVV10": [69, 59, 78], "r²SCAN": [70, 59, 78]}, "Hill_bulk_and_shear_moduli_GPa": {"r²SCAN+rVV10": [190, 84], "r²SCAN": [188, 84]}, "gap_eV": {"r²SCAN+rVV10": 4.04, "r²SCAN": 4.08}, "lattice_constants_A": {"r²SCAN+rVV10": [5.262, 5.155, 5.183], "r²SCAN": [5.281, 5.167, 5.196]}, "no_value": {"PBEsol": "It distorted past our own limits for counting it as that phase, or changed its variant. It ended 0.36 Å rms from the pure polar phase, with 6 atoms over 0.7 Å from its sites, and 45% of the way to the tetragonal phase.", "LDA": "It relaxed to a structure nearer to the tetragonal phase. It ended 0.32 Å rms from the pure tetragonal phase, with 3 atoms over 0.7 Å from its sites, and 22% of the way to the polar phase.", "HSE06": "It distorted past our own limits for counting it as that phase, or changed its variant. It ended 0.36 Å rms from the pure polar phase, with 6 atoms over 0.7 Å from its sites, and 46% of the way to the tetragonal phase."}, "what_explains_them_in_r²SCAN+rVV10": {"volume_per_cation_site_A3": 35.14, "density_g_per_cm3": 7.867, "by_element": {"Pr": {"coordination": 7.3, "bond_A": 2.401, "bader_charge_e": 2.22, "mean_born_charge_e": 4.14, "shift_against_O_pm_per_MV_per_cm": 1.09, "shift_against_O_pm_per_percent_of_strain": -0.8}, "Hf": {"coordination": 6.5, "bond_A": 2.13, "bader_charge_e": 2.72, "mean_born_charge_e": 5.2, "shift_against_O_pm_per_MV_per_cm": 1.1, "shift_against_O_pm_per_percent_of_strain": 0.02}, "Zr": {"coordination": 6.4, "bond_A": 2.141, "bader_charge_e": 2.68, "mean_born_charge_e": 5.29, "shift_against_O_pm_per_MV_per_cm": 1.22, "shift_against_O_pm_per_percent_of_strain": -0.15}, "O": {"coordination": 3.3, "bond_A": 2.16, "bader_charge_e": -1.37, "mean_born_charge_e": -2.64}}, "largest_shear_stress_that_the_held_shape_leaves_GPa": 1.8, "anions'_mean_polar_shift_A": 0.164, "vacancies'_and_guest_anions'_sites": [{"what": "anion vacancy", "bonded_sites": ["Hf", "Hf", "Zr"], "nearest_dopant_A": 3.5, "nearest_vacancy_A": 3.0}, {"what": "anion vacancy", "bonded_sites": ["Hf", "Pr", "Zr"], "nearest_dopant_A": 2.1, "nearest_vacancy_A": 3.0}, {"what": "anion vacancy", "bonded_sites": ["Hf", "Pr", "Zr"], "nearest_dopant_A": 2.1, "nearest_vacancy_A": 5.2}], "effective_polar_frequency_per_cm": 265, "ions'_part_of_the_permittivity_33": {"linear": 24.6, "between fields of ±1 MV/cm": 25.4}, "with_the_ions_clamped": {"e33_C_per_m2": 0.34, "C33_GPa": 409}, "ions'_part_of_e33_C_per_m2": {"linear": -0.4, "between strains of ±0.5%": -0.41}}}, "tetragonal (P4₂/nmc)": {"mean_static_permittivity": {"r²SCAN+rVV10": 31.6, "r²SCAN": 29.8, "PBEsol": 29.6, "LDA": 27.3, "HSE06": 28.9}, "static_permittivity's_principal_values": {"r²SCAN+rVV10": [26.9, 30.8, 37.1], "r²SCAN": [27.0, 29.4, 33.0], "PBEsol": [27.6, 29.3, 32.0], "LDA": [24.7, 27.2, 29.9], "HSE06": [26.0, 28.6, 31.9]}, "mean_optical_permittivity": {"r²SCAN+rVV10": 4.78, "r²SCAN": 4.75, "PBEsol": 5.2, "LDA": 5.21, "HSE06": 4.45}, "gap_eV": {"r²SCAN+rVV10": 4.15, "r²SCAN": 4.2, "PBEsol": 3.6, "LDA": 3.55, "HSE06": 5.4}, "lattice_constants_A": {"r²SCAN+rVV10": [5.2, 5.169, 5.178], "r²SCAN": [5.216, 5.182, 5.193], "PBEsol": [5.184, 5.158, 5.167], "LDA": [5.127, 5.123, 5.12], "HSE06": [5.206, 5.175, 5.186]}, "share_of_Hf_and_Zr_with_eight_bonds_of_those_that_vacancies_allow": {"r²SCAN+rVV10": 0.37, "r²SCAN": 0.37, "PBEsol": 0.31, "LDA": 0.31, "HSE06": 0.31}, "no_value": {"r²SCAN+rVV10": "It's unstable against some strain, so nothing that rests on its stiffness is given."}, "note": "In r²SCAN+rVV10 it's nearer to the cubic phase than to the tetragonal one.", "what_explains_them_in_r²SCAN+rVV10": {"volume_per_cation_site_A3": 34.79, "density_g_per_cm3": 7.946, "by_element": {"Pr": {"coordination": 7.4, "bond_A": 2.419, "bader_charge_e": 2.23, "mean_born_charge_e": 4.15, "shift_against_O_pm_per_MV_per_cm": 1.08}, "Hf": {"coordination": 6.6, "bond_A": 2.13, "bader_charge_e": 2.72, "mean_born_charge_e": 5.26, "shift_against_O_pm_per_MV_per_cm": 1.35}, "Zr": {"coordination": 6.5, "bond_A": 2.153, "bader_charge_e": 2.68, "mean_born_charge_e": 5.35, "shift_against_O_pm_per_MV_per_cm": 0.98}, "O": {"coordination": 3.3, "bond_A": 2.168, "bader_charge_e": -1.37, "mean_born_charge_e": -2.67}}, "largest_shear_stress_that_the_held_shape_leaves_GPa": 0.6, "anions'_mean_tetragonal_shift_along_a_b_c_A": [0.04, 0.02, 0.07], "vacancies'_and_guest_anions'_sites": [{"what": "anion vacancy", "bonded_sites": ["Pr", "Zr", "Zr", "Zr"], "nearest_dopant_A": 2.2, "nearest_vacancy_A": 3.7}, {"what": "anion vacancy", "bonded_sites": ["Hf", "Hf", "Zr", "Zr"], "nearest_dopant_A": 4.3, "nearest_vacancy_A": 5.8}, {"what": "anion vacancy", "bonded_sites": ["Hf", "Hf", "Pr", "Zr"], "nearest_dopant_A": 2.2, "nearest_vacancy_A": 3.7}], "effective_polar_frequency_per_cm": 242, "ions'_part_of_the_permittivity_33": {"linear": 26.9, "between fields of ±1 MV/cm": 26.6}}}, "monoclinic (P2₁/c)": {"mean_static_permittivity": {"r²SCAN+rVV10": 19.4, "r²SCAN": 20.1, "PBEsol": 20.1, "LDA": 18.9, "HSE06": 19.7}, "static_permittivity's_principal_values": {"r²SCAN+rVV10": [16.7, 19.7, 21.9], "r²SCAN": [17.2, 20.3, 22.8], "PBEsol": [17.4, 20.4, 22.5], "LDA": [16.5, 19.2, 21.1], "HSE06": [16.8, 19.6, 22.6]}, "mean_optical_permittivity": {"r²SCAN+rVV10": 4.57, "r²SCAN": 4.53, "PBEsol": 4.94, "LDA": 4.96, "HSE06": 4.23}, "Hill_bulk_and_shear_moduli_GPa": {"r²SCAN+rVV10": [153, 75]}, "gap_eV": {"r²SCAN+rVV10": 4.08, "r²SCAN": 4.14, "PBEsol": 3.63, "LDA": 3.57, "HSE06": 5.25}, "lattice_constants_A": {"r²SCAN+rVV10": [5.368, 5.222, 5.256], "r²SCAN": [5.396, 5.242, 5.27], "PBEsol": [5.364, 5.219, 5.254], "LDA": [5.307, 5.174, 5.21], "HSE06": [5.396, 5.244, 5.262]}, "what_explains_them_in_r²SCAN+rVV10": {"angles_deg": [90.0, 90.0, 97.9], "volume_per_cation_site_A3": 36.49, "density_g_per_cm3": 7.576, "by_element": {"Pr": {"coordination": 6.8, "bond_A": 2.387, "bader_charge_e": 2.22, "mean_born_charge_e": 4.13, "shift_against_O_pm_per_MV_per_cm": 0.71}, "Hf": {"coordination": 6.4, "bond_A": 2.123, "bader_charge_e": 2.71, "mean_born_charge_e": 5.1, "shift_against_O_pm_per_MV_per_cm": 0.62}, "Zr": {"coordination": 6.2, "bond_A": 2.127, "bader_charge_e": 2.66, "mean_born_charge_e": 5.14, "shift_against_O_pm_per_MV_per_cm": 0.62}, "O": {"coordination": 3.2, "bond_A": 2.149, "bader_charge_e": -1.36, "mean_born_charge_e": -2.59}}, "largest_shear_stress_that_the_held_shape_leaves_GPa": 0.8, "vacancies'_and_guest_anions'_sites": [{"what": "anion vacancy", "bonded_sites": ["Hf", "Pr", "Zr"], "nearest_dopant_A": 2.1, "nearest_vacancy_A": 5.4}, {"what": "anion vacancy", "bonded_sites": ["Zr", "Zr", "Zr"], "nearest_dopant_A": 3.8, "nearest_vacancy_A": 4.0}, {"what": "anion vacancy", "bonded_sites": ["Hf", "Hf", "Zr"], "nearest_dopant_A": 3.6, "nearest_vacancy_A": 4.0}], "effective_polar_frequency_per_cm": 314, "ions'_part_of_the_permittivity_33": {"linear": 15.2, "between fields of ±1 MV/cm": 15.2}}}}, "changes": {"from": "Hf0.5Zr0.5O2, stress-free", "the polar phase's mean static permittivity": {"r²SCAN+rVV10": 3.8, "r²SCAN": 2.4, "methods_agree_on_the_sign": "yes"}, "the polar phase's e33, in C/m²": {"r²SCAN+rVV10": 1.46, "r²SCAN": 1.12, "methods_agree_on_the_sign": "yes"}, "the polar phase's d33 with its plane clamped, in pm/V": {"r²SCAN+rVV10": 3.83, "r²SCAN": 2.81, "methods_agree_on_the_sign": "yes"}, "the tetragonal phase's mean static permittivity": {"r²SCAN+rVV10": -28.6, "r²SCAN": -47.5, "PBEsol": -33.8, "LDA": -18.9, "HSE06": -34.0, "methods_agree_on_the_sign": "yes"}, "the monoclinic phase's mean static permittivity": {"r²SCAN+rVV10": 0.9, "r²SCAN": 1.3, "PBEsol": 0.7, "LDA": 0.4, "HSE06": 1.6, "methods_agree_on_the_sign": "yes"}}, "r²SCAN+rVV10_structure_of_the_polar_phase": {"cell_A": [[10.523, 0.0, 0.0], [0.0, 10.31, 0.0], [0.0, 0.0, 10.365]], "fractional_positions": {"Pr": "0.9954 0.9738 0.9862; 0.7621 0.5009 0.7511; 0.4948 0.7558 0.7556; 0.5015 0.5058 0.4852; 0.5035 0.2537 0.2388; 0.2511 0.5019 0.7442", "Hf": "0.9850 0.9944 0.5110; 0.0156 0.7607 0.2695; 0.9881 0.4874 0.5026; 0.0090 0.2521 0.7527; 0.7355 0.7607 0.5092; 0.7350 0.2526 0.4975; 0.5187 0.7615 0.2567; 0.5139 0.4969 0.9924; 0.5147 0.2615 0.7419; 0.2658 0.9875 0.2632; 0.2489 0.7581 0.0080; 0.2373 0.7633 0.5102; 0.2608 0.2620 0.9849", "Zr": "0.9945 0.7417 0.7313; 0.9930 0.4723 0.0070; 0.0062 0.2585 0.2669; 0.7557 0.9913 0.7500; 0.7715 0.9876 0.2559; 0.7309 0.7545 0.0142; 0.7635 0.4937 0.2469; 0.7374 0.2472 0.9961; 0.4755 0.9948 0.9939; 0.4906 0.9932 0.5006; 0.2555 0.0164 0.7307; 0.2490 0.4942 0.2480; 0.2401 0.2636 0.4970", "O": "0.8488 0.8370 0.8661; 0.8796 0.8655 0.6243; 0.8746 0.8524 0.3814; 0.8863 0.8365 0.1345; 0.9710 0.5760 0.8346; 0.8673 0.6220 0.5831; 0.9265 0.5917 0.3236; 0.8394 0.5892 0.0677; 0.8800 0.3385 0.8872; 0.8902 0.3518 0.6225; 0.8731 0.3567 0.3832; 0.8867 0.3560 0.1377; 0.9206 0.0851 0.8082; 0.8247 0.0940 0.5701; 0.9388 0.0867 0.3335; 0.8351 0.0980 0.0898; 0.6121 0.9013 0.8880; 0.6325 0.8942 0.6243; 0.6215 0.8841 0.3829; 0.6374 0.8874 0.1365; 0.6354 0.6310 0.8850; 0.6246 0.6419 0.6166; 0.6665 0.6449 0.3566; 0.5887 0.6399 0.1170; 0.6138 0.3778 0.8726; 0.6373 0.3734 0.6193; 0.6385 0.3844 0.3611; 0.6462 0.3909 0.1085; 0.6780 0.1556 0.8182; 0.5729 0.1503 0.5758; 0.6861 0.1390 0.3342; 0.5745 0.1472 0.0552; 0.3338 0.8891 0.8803; 0.3715 0.8863 0.6203; 0.3660 0.8433 0.3763; 0.3905 0.8525 0.1226; 0.3680 0.6256 0.9205; 0.3567 0.6384 0.6009; 0.4048 0.6022 0.2880; 0.3830 0.3634 0.8711; 0.3785 0.3589 0.6223; 0.3499 0.3647 0.3684; 0.3720 0.4034 0.1076; 0.4127 0.1125 0.8323; 0.3301 0.1117 0.5778; 0.4258 0.0718 0.3328; 0.3143 0.1052 0.0967; 0.1079 0.7952 0.8843; 0.1252 0.8813 0.6387; 0.1192 0.8952 0.3889; 0.1432 0.8728 0.1412; 0.1065 0.6330 0.6031; 0.1677 0.6531 0.3530; 0.1410 0.5992 0.0921; 0.1229 0.3691 0.8777; 0.1234 0.3751 0.6141; 0.1110 0.3955 0.3687; 0.1298 0.3296 0.1206; 0.1563 0.1265 0.8698; 0.0908 0.1319 0.6065; 0.1764 0.1500 0.3333"}}, "notes_on_the_results": {"doubts": ["In every method the polar cell lies 44% of the way from the pure phase to the tetragonal phase, so its piezoelectric constants can be far from an undistorted one's.", "In every method the tetragonal cell has distorted with the cell's own period, and only 31 to 37% of the Hf and Zr that could have eight bonds keep them. That can halve its permittivity.", "In r²SCAN+rVV10 the tetragonal cell would deform if it were wholly free, so its permittivity is only that of a held cell. The other methods weren't tested for that.", "The tetragonal phase's atoms moved further after its cell was relaxed, which leaves a stress of 0.6 GPa in PBEsol.", "In r²SCAN and HSE06 the monoclinic cell lies 26 to 28% of the way from the pure phase to the tetragonal phase, so its permittivity can be far from an undistorted one's."]}, "run_times": ["one phase's search with PET-MAD, and its r²SCAN+rVV10 relaxations in our DFT code, 6 runs (93 atoms): 1,511 to 8,449 s each on 8 vCPUs (AMD EPYC, Intel Xeon).", "r²SCAN+rVV10 relaxations and responses to fields and strains, for 3 phases, in our DFT code (93 atoms): 4,420 s on 16 vCPUs (Intel Xeon 6975P-C).", "the phases relaxed again in r²SCAN, in our DFT code, with steps from PET-MAD (93 atoms): 286 s on 8 vCPUs (Intel Xeon).", "r²SCAN relaxations and responses to fields and strains, for 3 phases, in our DFT code (93 atoms): 2,769 s on 16 vCPUs (AMD EPYC 9755).", "the phases relaxed again in PBEsol, in our DFT code, with steps from PET-MAD (93 atoms): 240 s on 8 vCPUs (Intel Xeon).", "PBEsol relaxations and responses to fields and strains, for 2 phases, in our DFT code (93 atoms): 746 s on 16 vCPUs (AMD EPYC).", "the phases relaxed again in LDA, in our DFT code, with steps from PET-MAD (93 atoms): 428 s on 8 vCPUs (Intel Xeon).", "LDA relaxations and responses to fields and strains, for 2 phases, in our DFT code (93 atoms): 1,035 s on 16 vCPUs (Intel Xeon).", "HSE06 relaxations and responses to fields and strains, for 3 phases, in our DFT code (93 atoms): 507 s on one H100."]}